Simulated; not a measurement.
{"film": "Ni2Al3", "face": "Ni₂Al₃(10-11)", "precursor": "Ni(iPr-dad)2", "co_reactants": ["Al(N(CH3)2)3", "H2"], "abbreviations": {"iPr-dad": "1,4-diisopropyl-1,4-diazabutadiene, C8H16N2"}, "about": "A calculated cycle of thermal atomic layer deposition (ALD), in growth on one face of the film itself, so it says nothing of nucleation on another material. Its values are calculated, and use a measurement only where they say so. The precursor and the process may never have been tried, and volatility wasn't calculated. * marks an adsorbed species, (g) a gas and (s) a solid. Formulas show which atoms are joined, and no multiple bonds.", "caveat": "In rev-vdW-DF2's tests of this slab with Cl, CO and an adatom, a finer k-mesh than the energies' moved an energy of adsorption by up to 0.01 eV (0.9%), a wider cell (where the site was the same) by 0.01 eV (0.9%), and more held layers by 0.04 eV (2.9%), where the percentages are of those energies' mean size.", "series": ["Thermal ALD on Ni₂Al₃(10-11) with Al(N(CH3)2)3 and then H2, in which the metal's precursor changes", "Thermal ALD on Ni₂Al₃(10-11) from Ni(iPr-dad)2, in which the co-reactant changes", "Thermal ALD from Ni(iPr-dad)2 and Al(N(CH3)2)3 and then H2, in which the film or its face changes"], "conditions": "Ni(iPr-dad)2 at 10 Pa for 2 s, then Al(N(CH3)2)3 at 100 Pa for 10 s, then H2 at 100 Pa for 10 s, each followed by 5 s in vacuum. Single Al(N(CH3)2)3 units are in equilibrium with larger molecules, which are taken to land as such units with no barrier.", "method": {"slab": "The slab was cut from the crystal at rev-vdW-DF2's lattice (a = 4.023, c = 4.895 Å), and is 8.5 Å thick, with its lowest 56% of atoms held and Al outermost. In rev-vdW-DF2 it had the lowest surface energy of 27 endings of 9 low-index faces that aren't polar, each in its smallest cell, at chemical potentials midway between those of the film's equilibria with its two neighbouring solids.", "dft": "Plane-wave PAW DFT in our DFT code. Each adsorbed fragment and each step was calculated alone on a slab about 11 to 14 Å wide. Learned potentials proposed poses and paths, and rev-vdW-DF2 gave the structures and the adsorbates' harmonic vibrations. r²SCAN+rVV10, optB88-vdW and RPBE are single points on those. optB88-vdW is close kin to rev-vdW-DF2, so their agreement shows little. RPBE has no dispersion, and can leave a molecule unbound on those structures, which acts as a false barrier to its landing, so its kinetics means little for bulky precursors.", "network": "The steps were listed by rule: the loss of each ligand, the scissions of small fragments, chosen transfers of H and of ligands, and the ways to volatile products. A step outside that list may be faster. A metal complex or silane that any of our cycles doses is taken only in the pose in which it lands, even where a step makes it on the face. Some have a form that is lower by 0.2 to about 2 eV, so such a step can be far too slow. A larger ligand breaks down only by the one or two routes that a rough search with the learned potential PET-MAD found easiest, and takes H in one order. That choice matters: for one Ru precursor, adding other cycles' carbon fragments cut the growth 7 to 600 times, and the precursor's own deposition thousands of times. The co-reactant by itself runs on all this cycle's steps, which depend on the precursor's ligands, so its own deposit, and whether growth counts as self-limited, can differ greatly between cycles on one face.", "rates": "Harmonic transition-state theory, on the adsorbates' own modes less a saddle's lowest, with those under 50 cm⁻¹ raised to that, and ideal gases with their full entropy. There's no tunnelling, and equivalent paths count once. Diffusion and a molecule's landing in its adsorbed state are assumed to have no barrier. An atom joins or leaves a solid, with no barrier, as a bare adatom. On a flat face a lone one usually lies well above the solid, so the last ligand may leave more easily at a real step or island. A metal atom can also do so with one of the face's O, as at a kink, and in a further run with one halogen. Either can give etching, which may or may not be real. Where DFT's layers of a compound film's own elements, or of Al or Zn, gather into islands, atoms also pass straight between those and the solids, which can speed etching as well as growth, though a step's values are a lone adatom's. Other atoms first have to leave theirs.", "simulation": "Our own mean-field rate equations, with 15 sites a nm² and nothing fitted to measurements, ran from the clean face for up to 100 cycles. Residues can go on building up for thousands, so even a growth that isn't marked as still changing may later fall, or stop. By-products never return, one with a metal, Si or B but no C or H leaves no faster than its vapour pressure in that functional allows (where it isn't also a reactant, and the calculated solids and 100 Pa of O2 can make it up; RPBE's is often many powers of ten above the others', and can give false etching), and the face keeps its structure. In a cycle, residues stay on top and block the face, and a solid that their chemical potentials favour is only noted. The precursor was also run by itself, on the steps that all its cycles on this face share, and once more with its metal's carbides, nitrides, oxides and phosphides free to grow and one atomic layer of the film within reach. Any carbon of its own can also become graphite, with no barrier, in a third such run, and in no other. In those three its own O, and its N except on a nitride, are crowded as its other fragments are. No other solid has a surface of its own, so the model can miss the growth of an oxide that ends a real window. The cycles ended sooner only where they repeated exactly, or were very slow to integrate. Any others are marked as still changing if their deposit varied by over 5% plus 0.005 atoms a nm² in the last 30, unless they swing. A swing's mean can depend on the time steps. The metal and each calculated compound of the film's two elements can grow, with no barrier to nucleation or to mixing, though a bare metal atom reaches a compound only through its pure solid, and one atomic layer of the earlier film can react in each cycle, or in the whole of a reactant's run by itself. Many windows rest on that depth. Bare foreign adatoms that are under 1e-20 a site name no solid, unless the face also holds islands of them, or bare carbon chains.", "crowding": "A fragment's binding weakens as in DFT's layers of it, or of one with the same two or more atoms other than H, and steeply beyond the densest, which a small cell can make too sharp for a large ligand. Any other, and NH3, is raised by the layer's spreading pressure times its van der Waals footprint, and if it's volatile by at most its binding. Any attraction in DFT's layers is left out, unless single atoms gather into islands. A gas with a calculated vapour pressure counts as volatile above 1e-4 Pa, a sharp switch that can itself start or stop the growth. Only this cycle's own layers lend their curves, so another cycle on this face may crowd the same fragment differently. A molecule that may lie on top of the layer takes almost no room, so one that evaporates slowly can pile up past a layer. A metal complex's saddle is raised as its reactants are, and any other by the mean of its two sides. There are no hydrogen bonds between unlike species, so NH3 and H2O are hindered too much. In 5678 of our rev-vdW-DF2 calculations of a fragment or a saddle in a layer of another, made after this rule was chosen, the mean rise was 0.52 eV, and 0.80 eV by this rule, whose mean error was 0.50 eV (77% of the rises' mean size). 40% of those layers were of O, CO, Cl or F, and 75% on pure metals. A full layer can jam, since a step's products need their whole size in it, which can give a false lack of growth. Growth can be very sensitive to those sizes: making one residue 7% smaller cut one cycle's a hundredfold, and giving fragments that differ only in H their own sizes, in place of one, moved some onsets by over 200 K, in several functionals alike. The model also assumes that H crowds only H, that bare metal atoms crowd only each other, that a co-reactant's own O, N, halogen, Si, B, Al or Zn species crowd only each other (but for O beside a halide or oxide precursor), and that all the rest crowd each other. In DFT's layers those groups do crowd each other. The assumption stands in for a real layer's defects and for reactions on top of it, so the groups' amounts can add up to more than a real face holds. One further run has a single group. Where a layer was calculated in two cells, and its lone fragment binds more strongly in the wider one than in the narrower, that gain is left out, as is any smaller repulsion."}, "checks_against_measurements": ["This model missed our pass mark against published processes (70% of each outcome right, and temperatures within 50 K, better than guessing their median and 75% in order). So did an earlier version, whose cases guided its changes. It ran at its own doses, on flat faces, and is fitted to no case, but wasn't built blind to any. Growth counted, self-limited or not, at any temperature that the paper tried, unless one foreign solid stayed favoured. The figures are rev-vdW-DF2's. Its new cases are too few for a pass. Of 6 processes that grew the metal, it grew it in 3, but all of those are just old cases with one more dose. In 6 that grew an oxide or a nitride, it grew no metal, but nothing else either. For 7 precursors, its temperatures of decomposition were a mean 219 K from the published ones (42% of the absolute temperature; +162 K with its sign), or 120 K (23%; +40 K) if their carbon can become graphite, against 85 K for guessing their median. Many of the published ones are only upper bounds, and one is disputed. On the old cases, which are no test of the changes, it grew the metal in 19 of the 24 that did (RPBE in 4, and rev-vdW-DF2 in 2 if every adsorbate crowds every other), and wrongly in 3 of the 11 that didn't. It was off by 78 K (16%; +58 K) in 18 lowest reported temperatures of growth, against 47 K for guessing, and by 267 K (50%; +255 K) in 8 of decomposition, or 126 K (24%; +37 K) with graphite, against 86 K. Temperatures outside 50 to 650 °C count as those ends, and without graphite 9 of the 15 precursors didn't decompose below 650 °C. Most of the processes that grew the metal burn the ligands of Ru, Rh or Ir, and none confirms the model's growth from a chloride, or of a silicide or an aluminide.", "The model also missed our pass mark on published processes for Co, Cu, Ni, Pt, W and four nitrides, with no silicide or aluminide among them. They were listed beforehand, but the model was then changed after runs on closely related cycles, and a few weren't calculated. In rev-vdW-DF2 it grew the metal in 13 of 15 that did (7 if every adsorbate crowds every other, and 4 in RPBE), though two of those were only a Cu precursor's own decomposition. The count stayed at 13 until more of nitrogen's steps were added, which made it 14, but that came after these results had been seen, so the gain is no test. It grew the metal in just 2 of 12 more that had been set aside as poorer tests. It grew a conducting nitride in 2 of 10 that did, and only from 450 °C. Of 28 that gave an oxide, another nitride or nothing, it wrongly grew the conductor in 11 (4 with that crowding), and nothing in 14. With O₂ or O₃ as the only co-reactant, all 12 processes of Co, Cu, Ni and W really gave oxides, but it gave the metal in 7. It was off by a mean 122 K (23% of the absolute temperature; +89 K with its sign) in 11 lowest reported temperatures of growth, most of all on the nitrides, against 79 K for guessing their median. In 11 temperatures of decomposition, many only bounds and none on Cu or Ni, it was off by 264 K (51%; +264 K), or 135 K (26%; +84 K) with graphite, against 66 K. Those figures count as 650 °C the 2 that didn't grow below that, and the 7 that didn't decompose (1 with graphite).", "Against the tabulated enthalpies of 26 whole reactions of 12 precursors (halides, carbonyls and RuO₄), for each molecule of precursor, the mean absolute error was 1.57 eV (47% of the mean size) in rev-vdW-DF2, 1.59 (47%) in r²SCAN+rVV10, 1.94 (57%) in optB88-vdW and 1.76 (52%) in RPBE. Every one was too far uphill in every method, so the methods' spread doesn't show this error. VASP repeated three of them in all but RPBE, and was a further 0.05 to 0.36 eV uphill (2% to 13% of the error). In rev-vdW-DF2, 93 differences between them of over 0.3 eV (5.1 on average) were 15% off, and 95% had the right sign. So rev-vdW-DF2 missed our pass mark (0.5 eV and 15%). For 3 that burn two precursors' ligands, the mean absolute error was 5.53 eV (8.9% of the mean size) in rev-vdW-DF2, 4.46 (7.1%) in r²SCAN+rVV10, 5.67 (9.1%) in optB88-vdW and 4.88 (7.8%) in RPBE. So rev-vdW-DF2 missed our pass mark (the same).", "Against 15 barriers of small molecules on Ru, Rh, Ir and NiAl, derived from measurements (three are those of functionals that match molecular beams, one of them RPBE), the mean absolute error was 0.41 eV (46% of the mean size) in rev-vdW-DF2, 0.50 (55%) in r²SCAN+rVV10, 0.35 (39%) in optB88-vdW and 0.16 (18%) in RPBE. On average rev-vdW-DF2 put the 7 from the gas 0.56 eV (77%) too low, the 5 splittings on the surface 0.29 eV (31%) too low and the 3 recombinations 0.28 eV (22%) too high. In rev-vdW-DF2, 29 differences between them of over 0.2 eV (0.87 on average) were 58% off, and 86% had the right sign. So rev-vdW-DF2 missed our pass mark (0.2 eV and 25%, with differences under 50% off and 85% right in sign). RPBE met it. Trends between faces are barely tested. No measured case had a halogen, a precursor or a large ligand, or was on Mo or a silicide.", "Against 9 binding energies of H, O and small molecules on Ru, Rh and Ir, derived from measurements, the mean absolute error was 0.33 eV (29% of the mean size) in rev-vdW-DF2, 0.49 (43%) in r²SCAN+rVV10, 0.33 (29%) in optB88-vdW and 0.29 (25%) in RPBE. In rev-vdW-DF2, all of them were too strong. RPBE's error is mostly that of NH₃ and two alkanes, which it binds too weakly or not at all. In rev-vdW-DF2, 7 differences between them of over 0.2 eV (0.61 on average) were 25% off, and 100% had the right sign. So rev-vdW-DF2 missed our pass mark (0.2 eV and 25%, with differences under 50% off and 85% right in sign). Trends between faces are barely tested. No measured case had a halogen, a precursor or a large ligand, or was on Mo or a compound."], "this_network": {"fragments": 72, "steps": {"with a saddle": 100, "with no saddle on their lowest proposed path": 1, "with an estimated top": 2, "dropped, since a fragment of theirs falls apart by itself": 1}, "layers": 15}, "how_steps_are_given": "Each functional's list is the reaction energy and the barrier (electronic, in eV), and log10 of the rate constant per second at 200, 300 and 400 °C. All are for the bare face, and count from reactants that lie apart, so crowding changes them. A rate is the constant times each reactant's coverage, and a landing's is for one site at its dose's pressure. The bonds and the prefactor are rev-vdW-DF2's, and the prefactor goes with the electronic barrier at 300 °C. The lists of fastest steps rank only scissions, chosen transfers and desorption, and not additions or most other reverse steps, which may be faster.", "cycle": {"simulation": "rev-vdW-DF2's at 400 °C", "outcome": "the cycles deposit an excess of the co-reactant's metal, with solid C favoured; the co-reactant by itself, from the clean face, goes on depositing its own metal", "route": "A closed route for one unit of film, which doesn't run at any useful rate. It's pieced together from the commonest steps in any of that simulation's cycles, with a preference for taking up a co-reactant and for ordinary by-products. On balance this route takes up no H2.", "net": {"reaction": "2 Ni(iPr-dad)2(g) + 3/2 [Al(N(CH3)2)3]2(g) → Ni2Al3(s) + 9 CH3NCH2(g) + 8 CH3CCH(g) + 8 HCN(g) + 33/2 H2(g)", "electronic energy, and free energy at 200, 300 and 400 °C with each gas at 1 bar, in eV": {"rev-vdW-DF2": [45.62, 11.69, 5.8, -0.11], "r²SCAN+rVV10": [49.66, 15.73, 9.85, 3.94], "optB88-vdW": [45.48, 11.55, 5.67, -0.24], "RPBE": [35.15, 1.22, -4.67, -10.58]}, "agreement": "The functionals disagree on the sign at 300 °C, where they differ by up to 14.52 eV, or 223% of its mean size.", "by_other_methods": {"about": "Enthalpy at 298 K, partly from measurement. The gases and the solid's free atoms are in each method, in Gaussians, with rev-vdW-DF2's vibrations. The atoms condense by their elements' measured enthalpies of sublimation (CRC Handbook, 2000), and a compound forms from its elements in rev-vdW-DF2. It has no spin–orbit coupling, whose lowering of a heavy atom would put deposition further downhill. No rate or simulation uses it. Against the tabulated enthalpies of 12 reductions of gaseous halides and oxides by H₂, the mean absolute error was 0.46 eV (20% of the mean size) in ωB97M-V, 0.55 (23%) in ωB97M(2) and 0.35 (15%) in CCSD(T). So ωB97M-V missed our pass mark (0.5 eV and 15%). On the 26 reactions by which the slabs' methods were checked, the mean absolute error was 0.72 eV (21% of the mean size) in ωB97M-V, 0.85 (25%) in ωB97M(2) and 0.32 (9.4%) in CCSD(T). On the 3 that burn ligands, the mean absolute error was 1.68 eV (2.7% of the mean size) in ωB97M-V, 1.68 (2.7%) in ωB97M(2) and 0.32 (2.1%) in CCSD(T) (on the 1 that gave a value). No scored case had Rh or Ir. The double hybrid ωB97M(2) can break down on Ni and Co complexes: it gives 4.0 eV for Ni(CO)4 → Ni + 4 CO, over twice CCSD(T)'s 1.9. No scored case had Co.", "enthalpy_at_25_°C_eV": {"ωB97M-V": 39.78, "ωB97M(2)": 39.77}}}, "doses": [{"dose": "Ni(iPr-dad)2", "sum": "3 Al(s) + 2 Ni(iPr-dad)2(g) → Ni2Al3(s) + 7/2 CH3CCH(g) + 9/2 CH2CC* + 33/2 H2(g) + 8 CH* + 8 N*", "steps": [{"step": "Ni(iPr-dad)2(g) → Ni(iPr-dad)2*", "times": "2", "rev-vdW-DF2": [-2.54, 0.0, 3.6, 3.6, 3.6], "r²SCAN+rVV10": [-2.68, 0.0, 3.6, 3.6, 3.6], "optB88-vdW": [-2.77, 0.0, 3.6, 3.6, 3.6], "RPBE": [-0.09, 0.0, -2.2, -2.3, -2.2]}, {"step": "Ni(iPr-dad)2* → Ni(iPr-dad)* + CH3CH(CH3)NCHCHNC(CH3)CH3* + H*", "times": "2", "note": "No minimum was found for Ni(CH3CH(CH3)NCHCHNC(CH3)CH3)(iPr-dad)*, whose pieces stand for it.", "rev-vdW-DF2": [-4.28, 1.04, 1.9, 3.7, 4.9], "r²SCAN+rVV10": [-4.31, 1.19, 0.4, 2.4, 3.8], "optB88-vdW": [-4.3, 1.02, 2.2, 3.9, 5.1], "RPBE": [-4.1, 1.03, 2.0, 3.7, 4.9], "bonds_at_the_saddle": "C–H 1.78 Å", "log10_prefactor": 12.8}, {"step": "Ni(iPr-dad)* → Ni* + iPr-dad*", "times": "2", "note": "Its lowest proposed path had no saddle. Any further barrier is the height of a pose on that path over the lowest one.", "rev-vdW-DF2": [-0.15, 7.6, 8.6, 9.2], "r²SCAN+rVV10": [0.03, 0.6, 7.1, 8.1, 8.9], "optB88-vdW": [-0.18, 0.51, 8.1, 8.9, 9.6], "RPBE": [-0.13, 7.6, 8.6, 9.3], "log10_prefactor": 13.4}, {"step": "iPr-dad* → CH3CH(CH3)NCHCH* + CH3CH(CH3)N*", "times": "2", "rev-vdW-DF2": [-1.13, 0.95, 3.9, 5.6, 6.8], "r²SCAN+rVV10": [-1.28, 0.99, 3.4, 5.2, 6.5], "optB88-vdW": [-1.24, 0.86, 4.8, 6.4, 7.5], "RPBE": [-1.36, 0.92, 4.2, 5.8, 7.0], "bonds_at_the_saddle": "N–C 2.10 Å", "log10_prefactor": 13.9}, {"step": "CH3CH(CH3)NCHCHNC(CH3)CH3* → CH3C(CH3)NCHCH* + CH3CH(CH3)N*", "times": "2", "rev-vdW-DF2": [-0.45, 1.16, 1.5, 3.6, 5.0], "r²SCAN+rVV10": [-0.57, 1.23, 0.8, 3.0, 4.5], "optB88-vdW": [-0.51, 1.1, 2.2, 4.1, 5.5], "RPBE": [-0.54, 1.14, 1.8, 3.8, 5.2], "bonds_at_the_saddle": "C–N 2.16 Å", "log10_prefactor": 13.8}, {"step": "CH3CH(CH3)NCHCH* → CH3CH(CH3)N* + C2H2*", "times": "2", "rev-vdW-DF2": [-0.52, 1.29, 0.1, 2.3, 3.9], "r²SCAN+rVV10": [-0.64, 1.26, 0.5, 2.7, 4.2], "optB88-vdW": [-0.6, 1.27, 0.3, 2.5, 4.1], "RPBE": [-0.19, 1.57, -2.8, 0.0, 1.9], "bonds_at_the_saddle": "C–N 2.00 Å", "log10_prefactor": 13.7}, {"step": "CH3C(CH3)NCHCH* → CH3C(CH3)N* + C2H2*", "times": "2", "rev-vdW-DF2": [-0.96, 0.93, 5.4, 7.1, 8.3], "r²SCAN+rVV10": [-1.13, 0.84, 6.4, 7.9, 9.0], "optB88-vdW": [-1.03, 0.85, 6.2, 7.8, 8.9], "RPBE": [-0.82, 0.66, 8.3, 9.4, 10.3], "bonds_at_the_saddle": "C–N 2.31 Å", "log10_prefactor": 15.3}, {"step": "CH3CH(CH3)N* → CH3C(CH3)N* + H*", "times": "6", "rev-vdW-DF2": [0.11, 0.64, 7.5, 8.4, 9.1], "r²SCAN+rVV10": [0.1, 0.74, 6.4, 7.6, 8.4], "optB88-vdW": [0.08, 0.63, 7.6, 8.6, 9.2], "RPBE": [0.19, 0.56, 8.3, 9.1, 9.7], "bonds_at_the_saddle": "C–H 1.60 Å", "log10_prefactor": 14.1}, {"step": "CH3C(CH3)N* → CH3CCH3* + N*", "times": "8", "rev-vdW-DF2": [-0.82, 0.85, 5.6, 7.1, 8.1], "r²SCAN+rVV10": [-0.92, 0.75, 6.6, 7.9, 8.9], "optB88-vdW": [-0.91, 0.75, 6.5, 7.9, 8.8], "RPBE": [-0.93, 0.75, 6.6, 7.9, 8.9], "bonds_at_the_saddle": "C–N 2.47 Å", "log10_prefactor": 14.5}, {"step": "CH3CCH3* → CH3CCH2* + H*", "times": "8", "rev-vdW-DF2": [0.09, 1.07, 3.1, 4.9, 6.1], "r²SCAN+rVV10": [-0.04, 1.1, 2.8, 4.6, 5.9], "optB88-vdW": [0.06, 1.06, 3.2, 5.0, 6.2], "RPBE": [0.32, 1.17, 2.1, 4.0, 5.4], "bonds_at_the_saddle": "C–H 1.75 Å", "log10_prefactor": 14.3}, {"step": "CH3CCH2* → CH3CCH* + H*", "times": "8", "rev-vdW-DF2": [-0.38, 8.3, 9.1, 9.8], "r²SCAN+rVV10": [-0.32, 0.6, 7.8, 8.8, 9.5], "optB88-vdW": [-0.46, 0.53, 8.5, 9.3, 9.9], "RPBE": [-0.36, 0.57, 8.1, 9.0, 9.7], "bonds_at_the_saddle": "C–H 1.75 Å", "log10_prefactor": 14.0}, {"step": "CH3CCH* → CH2CCH* + H*", "times": "9/2", "rev-vdW-DF2": [-0.08, 1.13, 2.1, 4.0, 5.3], "r²SCAN+rVV10": [-0.2, 1.1, 2.4, 4.2, 5.5], "optB88-vdW": [-0.1, 1.16, 1.7, 3.7, 5.0], "RPBE": [-0.04, 1.22, 1.2, 3.2, 4.6], "bonds_at_the_saddle": "C–H 1.63 Å", "log10_prefactor": 13.9}, {"step": "CH2CCH* → CH2CC* + H*", "times": "9/2", "rev-vdW-DF2": [0.5, 1.57, -1.8, 0.9, 2.8], "r²SCAN+rVV10": [0.51, 1.62, -2.3, 0.5, 2.4], "optB88-vdW": [0.44, 1.55, -1.6, 1.1, 3.0], "RPBE": [0.54, 1.62, -2.3, 0.5, 2.4], "bonds_at_the_saddle": "C–H 1.98 Å", "log10_prefactor": 14.7}, {"step": "CH3CCH* → CH3CCH(g)", "times": "7/2", "rev-vdW-DF2": [2.66, 2.66, -10.2, -5.4, -2.0], "r²SCAN+rVV10": [2.8, 2.8, -11.7, -6.6, -3.0], "optB88-vdW": [2.72, 2.72, -10.8, -5.9, -2.4], "RPBE": [1.87, 1.87, -1.8, 1.6, 3.9], "log10_prefactor": 18.0}, {"step": "C2H2* → CHC* + H*", "times": "4", "rev-vdW-DF2": [0.66, 1.6, -2.4, 0.4, 2.4], "r²SCAN+rVV10": [0.63, 1.61, -2.5, 0.3, 2.2], "optB88-vdW": [0.65, 1.6, -2.4, 0.4, 2.3], "RPBE": [0.62, 1.63, -2.7, 0.1, 2.1], "bonds_at_the_saddle": "C–H 1.86 Å", "log10_prefactor": 14.4}, {"step": "CHC* → CH* + C*", "times": "4", "rev-vdW-DF2": [-1.52, 1.37, -1.3, 1.2, 2.9], "r²SCAN+rVV10": [-1.87, 1.39, -1.5, 1.1, 2.8], "optB88-vdW": [-1.58, 1.41, -1.7, 0.9, 2.7], "RPBE": [-1.44, 1.39, -1.5, 1.0, 2.8], "bonds_at_the_saddle": "C–C 1.99 Å", "log10_prefactor": 13.3}, {"step": "Al(s) → Al*", "times": "3", "reaction_energy_eV": {"rev-vdW-DF2": -0.08, "r²SCAN+rVV10": 0.0, "optB88-vdW": -0.17, "RPBE": -0.1}}, {"step": "C* + H* → CH*", "times": "4", "rev-vdW-DF2": [-0.57, 1.39, -1.4, 1.1, 2.9], "r²SCAN+rVV10": [-0.58, 1.54, -3.0, -0.2, 1.8], "optB88-vdW": [-0.5, 1.44, -1.9, 0.7, 2.5], "RPBE": [-0.61, 1.41, -1.7, 0.9, 2.7], "bonds_at_the_saddle": "C–H 1.79 Å", "log10_prefactor": 13.3}, {"step": "2 H* → H2*", "times": "33/2", "rev-vdW-DF2": [0.8, 1.05, 2.4, 4.2, 5.6], "r²SCAN+rVV10": [0.92, 1.19, 0.9, 3.0, 4.5], "optB88-vdW": [0.87, 1.13, 1.5, 3.5, 5.0], "RPBE": [0.73, 1.05, 2.3, 4.2, 5.6], "bonds_at_the_saddle": "H–H 0.92 Å", "log10_prefactor": 13.4}, {"step": "H2* → H2(g)", "times": "33/2", "rev-vdW-DF2": [0.05, 0.05, 11.5, 11.4, 11.3], "r²SCAN+rVV10": [0.05, 0.05, 11.5, 11.4, 11.3], "optB88-vdW": [0.06, 0.06, 11.3, 11.3, 11.2], "RPBE": [-0.01, 0.0, 12.1, 11.9, 11.8], "log10_prefactor": 11.8}, {"step": "Ni* → Ni(s)", "times": "2", "reaction_energy_eV": {"rev-vdW-DF2": 0.06, "r²SCAN+rVV10": -0.2, "optB88-vdW": 0.13, "RPBE": 0.2}}, {"step": "3/4 Ni(s) + Al* → 1/4 Ni3Al4(s)", "times": "8/3", "reaction_energy_eV": {"rev-vdW-DF2": -1.03, "r²SCAN+rVV10": -1.13, "optB88-vdW": -0.97, "RPBE": -0.96}}, {"step": "2 Ni3Al4(s) + Al* → 3 Ni2Al3(s)", "times": "1/3", "reaction_energy_eV": {"rev-vdW-DF2": -0.41, "r²SCAN+rVV10": -0.43, "optB88-vdW": -0.48, "RPBE": -0.31}}]}, {"dose": "Al(N(CH3)2)3", "sum": "3/2 [Al(N(CH3)2)3]2(g) + 9/2 CH2CC* + 8 CH* + 8 N* → 3 Al(s) + 9 CH3NCH2(g) + 9/2 CH3CCH(g) + 8 HCN(g)", "steps": [{"step": "[Al(N(CH3)2)3]2(g) → 2 Al(N(CH3)2)3*", "times": "3/2", "rev-vdW-DF2": [-4.42, 0.0, 4.7, 4.6, 4.3], "r²SCAN+rVV10": [-4.55, 0.0, 4.7, 4.6, 4.5], "optB88-vdW": [-4.51, 0.0, 4.7, 4.6, 4.5], "RPBE": [-2.29, 0.0, -0.3, -1.7, -2.7]}, {"step": "Al(N(CH3)2)3* → Al(N(CH3)2)2* + N(CH3)2*", "times": "3", "rev-vdW-DF2": [-0.27, 0.89, 4.2, 5.8, 6.9], "r²SCAN+rVV10": [-0.32, 0.87, 4.5, 6.0, 7.1], "optB88-vdW": [-0.15, 0.94, 3.7, 5.4, 6.5], "RPBE": [-0.21, 0.92, 3.9, 5.5, 6.7], "bonds_at_the_saddle": "Al–N 2.92 Å", "log10_prefactor": 13.6}, {"step": "Al(N(CH3)2)2* → Al(N(CH3)2)* + N(CH3)2*", "times": "3", "rev-vdW-DF2": [-0.12, 0.71, 6.9, 8.1, 9.0], "r²SCAN+rVV10": [-0.09, 0.87, 5.2, 6.7, 7.8], "optB88-vdW": [-0.11, 0.68, 7.1, 8.3, 9.2], "RPBE": [-0.24, 0.73, 6.7, 8.0, 8.8], "bonds_at_the_saddle": "Al–N 2.97 Å", "log10_prefactor": 14.3}, {"step": "Al(N(CH3)2)* → Al* + N(CH3)2*", "times": "3", "rev-vdW-DF2": [-0.52, 0.74, 6.0, 7.3, 8.2], "r²SCAN+rVV10": [-0.48, 0.92, 4.0, 5.7, 6.9], "optB88-vdW": [-0.52, 0.71, 6.3, 7.5, 8.4], "RPBE": [-0.66, 0.69, 6.5, 7.7, 8.6], "bonds_at_the_saddle": "Al–N 2.94 Å", "log10_prefactor": 13.8}, {"step": "N(CH3)2* → CH3NCH2* + H*", "times": "9", "rev-vdW-DF2": [-0.18, 1.07, 3.3, 5.1, 6.4], "r²SCAN+rVV10": [-0.17, 1.13, 2.7, 4.6, 6.0], "optB88-vdW": [-0.26, 1.03, 3.8, 5.5, 6.7], "RPBE": [-0.09, 1.1, 3.1, 4.9, 6.2], "bonds_at_the_saddle": "C–H 2.08 Å", "log10_prefactor": 14.5}, {"step": "CH3NCH2* → CH3NCH2(g)", "times": "9", "rev-vdW-DF2": [2.53, 2.53, -8.2, -3.7, -0.5], "r²SCAN+rVV10": [2.68, 2.68, -9.8, -5.0, -1.6], "optB88-vdW": [2.59, 2.59, -9.0, -4.3, -1.0], "RPBE": [1.76, 1.76, -0.1, 3.0, 5.2], "log10_prefactor": 18.5}, {"step": "Al* → Al(s)", "times": "3", "reaction_energy_eV": {"rev-vdW-DF2": 0.08, "r²SCAN+rVV10": 0.0, "optB88-vdW": 0.17, "RPBE": 0.1}}, {"step": "CH2CC* + H* → CH2CCH*", "times": "9/2", "rev-vdW-DF2": [-0.5, 1.06, 2.1, 4.1, 5.4], "r²SCAN+rVV10": [-0.51, 1.11, 1.6, 3.6, 5.1], "optB88-vdW": [-0.44, 1.11, 1.6, 3.7, 5.1], "RPBE": [-0.54, 1.08, 1.9, 3.9, 5.3], "bonds_at_the_saddle": "C–H 1.98 Å", "log10_prefactor": 13.4}, {"step": "CH2CCH* + H* → CH3CCH*", "times": "9/2", "rev-vdW-DF2": [0.08, 1.21, 0.2, 2.4, 4.0], "r²SCAN+rVV10": [0.2, 1.3, -0.8, 1.6, 3.3], "optB88-vdW": [0.1, 1.27, -0.4, 1.9, 3.5], "RPBE": [0.04, 1.26, -0.3, 2.0, 3.6], "bonds_at_the_saddle": "C–H 1.63 Å", "log10_prefactor": 13.0}, {"step": "CH3CCH* → CH3CCH(g)", "times": "9/2", "values": "as above"}, {"step": "CH* + H* → CH2*", "times": "8", "rev-vdW-DF2": [0.58, 1.8, -5.9, -2.6, -0.2], "r²SCAN+rVV10": [0.78, 1.95, -7.5, -3.9, -1.3], "optB88-vdW": [0.6, 1.87, -6.7, -3.2, -0.8], "RPBE": [0.43, 1.81, -6.0, -2.7, -0.3], "bonds_at_the_saddle": "C–H 1.60 Å", "log10_prefactor": 13.3}, {"step": "CH2* + N* → CH2N*", "times": "8", "rev-vdW-DF2": [1.19, 2.28, -10.5, -6.3, -3.3], "r²SCAN+rVV10": [1.33, 2.3, -10.7, -6.5, -3.5], "optB88-vdW": [1.28, 2.27, -10.4, -6.2, -3.3], "RPBE": [1.25, 2.3, -10.7, -6.5, -3.5], "bonds_at_the_saddle": "C–N 2.39 Å", "log10_prefactor": 13.8}, {"step": "CH2N* → HCN* + H*", "times": "8", "rev-vdW-DF2": [0.16, 1.25, 1.2, 3.3, 4.8], "r²SCAN+rVV10": [0.2, 1.31, 0.7, 2.9, 4.4], "optB88-vdW": [0.07, 1.22, 1.6, 3.6, 5.1], "RPBE": [0.24, 1.31, 0.6, 2.8, 4.4], "bonds_at_the_saddle": "C–H 1.92 Å", "log10_prefactor": 14.4}, {"step": "HCN* → HCN(g)", "times": "8", "rev-vdW-DF2": [2.47, 2.47, -8.6, -4.1, -0.9], "r²SCAN+rVV10": [2.66, 2.66, -10.7, -5.8, -2.4], "optB88-vdW": [2.54, 2.54, -9.4, -4.7, -1.5], "RPBE": [1.73, 1.73, -0.8, 2.4, 4.6], "log10_prefactor": 17.6}]}]}, "competing_reactions": {"fastest_steps_of_each_reactant_and_ligand": {"Ni(iPr-dad)2*": [{"step": "Ni(iPr-dad)2* → Ni(iPr-dad)* + CH3CH(CH3)NCHCHNC(CH3)CH3* + H*", "values": "as above"}, {"step": "Ni(iPr-dad)2* → Ni(iPr-dad)* + iPr-dad*", "note": "Its top isn't a converged saddle, but is held where a learned potential's was.", "rev-vdW-DF2": [-4.15, 0.5, 2.6, 4.0], "r²SCAN+rVV10": [-4.18, 0.95, 2.4, 4.1, 5.3], "optB88-vdW": [-4.09, 1.1, 0.8, 2.8, 4.2], "RPBE": [-4.11, 0.54, 6.8, 7.7, 8.4], "log10_prefactor": 12.5}, {"step": "Ni(iPr-dad)2* → Ni(iPr-dad)2(g)", "rev-vdW-DF2": [2.54, 2.54, -7.3, -2.6, 0.6], "r²SCAN+rVV10": [2.68, 2.68, -8.8, -3.9, -0.5], "optB88-vdW": [2.77, 2.77, -9.7, -4.6, -1.1], "RPBE": [0.09, 0.09, 13.0, 13.1, 13.1], "log10_prefactor": 19.7}], "Al(N(CH3)2)3*": [{"step": "Al(N(CH3)2)3* → Al(N(CH3)2)2* + N(CH3)2*", "values": "as above"}, {"step": "Al(N(CH3)2)3* → Al(N(CH3)2)3(g)", "rev-vdW-DF2": [3.16, 3.16, -13.7, -8.0, -4.0], "r²SCAN+rVV10": [3.33, 3.33, -15.5, -9.5, -5.3], "optB88-vdW": [3.27, 3.27, -14.9, -9.0, -4.9], "RPBE": [1.57, 1.57, 3.2, 5.9, 7.9], "log10_prefactor": 19.8}], "H2*": [{"step": "H2* → H2(g)", "values": "as above"}, {"step": "H2* → 2 H*", "rev-vdW-DF2": [-0.8, 0.24, 8.2, 8.4, 8.6], "r²SCAN+rVV10": [-0.92, 0.27, 7.9, 8.2, 8.4], "optB88-vdW": [-0.87, 0.26, 8.0, 8.3, 8.5], "RPBE": [-0.73, 0.32, 7.3, 7.7, 8.0], "bonds_at_the_saddle": "H–H 0.92 Å", "log10_prefactor": 10.6}], "iPr-dad*": [{"step": "iPr-dad* → CH3CH(CH3)NCHCH* + CH3CH(CH3)N*", "values": "as above"}, {"step": "iPr-dad* → CH3CH(CH3)NCHCHNC(CH3)CH3* + H*", "rev-vdW-DF2": [-0.14, 1.03, 3.8, 5.5, 6.7], "r²SCAN+rVV10": [-0.13, 1.02, 3.9, 5.6, 6.8], "optB88-vdW": [-0.21, 0.99, 4.2, 5.8, 7.0], "RPBE": [0.0, 0.89, 5.3, 6.7, 7.8], "bonds_at_the_saddle": "C–H 1.75 Å", "log10_prefactor": 14.6}, {"step": "iPr-dad* → iPr-dad(g)", "rev-vdW-DF2": [3.81, 3.81, -20.0, -13.0, -8.2], "r²SCAN+rVV10": [3.98, 3.98, -21.8, -14.6, -9.5], "optB88-vdW": [3.93, 3.93, -21.3, -14.1, -9.1], "RPBE": [1.91, 1.91, 0.2, 3.6, 6.0], "log10_prefactor": 20.4}], "N(CH3)2*": [{"step": "N(CH3)2* → CH3NCH2* + H*", "values": "as above"}]}, "the_precursor_alone": {"about": "One dose and purge of the precursor on the clean face at 400 °C, in rev-vdW-DF2's simulation.", "gases_given_off_less_taken_up_per_nm2": {"H2(g)": 5.2, "C2H2(g)": 0.51, "Ni(iPr-dad)2(g)": -0.46}, "left_on_each_nm2": {"N*": 1.8, "CH2CC*": 1.4, "C2*": 0.83, "CH*": 0.37, "Al*": 0.27, "C*": 0.064}, "one_of_its_routes": "Ni2Al3(s) + Ni(iPr-dad)2(g) → 3 NiAl(s) + 2 C2H2(g) + 4 CH2CC* + 10 H2(g) + 4 N*", "steps": [{"step": "Ni(iPr-dad)2(g) → Ni(iPr-dad)2*", "values": "as above"}, {"step": "Ni(iPr-dad)2* → Ni(iPr-dad)* + CH3CH(CH3)NCHCHNC(CH3)CH3* + H*", "values": "as above"}, {"step": "Ni(iPr-dad)* → Ni* + iPr-dad*", "values": "as above"}, {"step": "iPr-dad* → CH3CH(CH3)NCHCHNC(CH3)CH3* + H*", "values": "as above"}, {"step": "CH3CH(CH3)NCHCHNC(CH3)CH3* → CH3C(CH3)NCHCH* + CH3CH(CH3)N*", "times": "2", "values": "as above"}, {"step": "CH3C(CH3)NCHCH* → CH3C(CH3)N* + C2H2*", "times": "2", "values": "as above"}, {"step": "CH3CH(CH3)N* → CH3C(CH3)N* + H*", "times": "2", "values": "as above"}, {"step": "CH3C(CH3)N* → CH3CCH3* + N*", "times": "4", "values": "as above"}, {"step": "CH3CCH3* → CH3CCH2* + H*", "times": "4", "values": "as above"}, {"step": "CH3CCH2* → CH3CCH* + H*", "times": "4", "values": "as above"}, {"step": "CH3CCH* → CH2CCH* + H*", "times": "4", "values": "as above"}, {"step": "CH2CCH* → CH2CC* + H*", "times": "4", "values": "as above"}, {"step": "C2H2* → C2H2(g)", "times": "2", "rev-vdW-DF2": [2.91, 2.91, -13.5, -8.2, -4.4], "r²SCAN+rVV10": [3.1, 3.1, -15.5, -9.8, -5.8], "optB88-vdW": [2.95, 2.95, -13.9, -8.5, -4.7], "RPBE": [2.28, 2.28, -6.8, -2.7, 0.2], "log10_prefactor": 17.4}, {"step": "2 H* → H2*", "times": "10", "values": "as above"}, {"step": "H2* → H2(g)", "times": "10", "values": "as above"}, {"step": "Ni* → Ni(s)", "values": "as above"}, {"step": "Ni2Al3(s) → 2 NiAl(s) + Al*", "times": "3/2", "reaction_energy_eV": {"rev-vdW-DF2": 0.41, "r²SCAN+rVV10": 0.47, "optB88-vdW": 0.44, "RPBE": 0.33}}, {"step": "2/3 Ni(s) + Al* → 1/3 Ni2Al3(s)", "times": "3/2", "reaction_energy_eV": {"rev-vdW-DF2": -0.96, "r²SCAN+rVV10": -1.05, "optB88-vdW": -0.91, "RPBE": -0.89}}]}, "by_thermodynamics": {"about": "Each reactant's most favourable overall reaction by itself or with the film, whatever its rate, among the calculated solids and this network's gases, by rev-vdW-DF2's free energy at 300 °C.", "Ni(iPr-dad)2": {"reaction": "5 Ni2Al3(s) + Ni(iPr-dad)2(g) → 11 NiAl(s) + 4 AlN(s) + 8 C(s) + 8 CH4(g)", "electronic energy, and free energy at 200, 300 and 400 °C with each gas at 1 bar, in eV": {"rev-vdW-DF2": [-15.77, -20.77, -21.67, -22.53], "r²SCAN+rVV10": [-17.01, -22.01, -22.91, -23.77], "optB88-vdW": [-16.17, -21.17, -22.06, -22.93], "RPBE": [-14.79, -19.79, -20.68, -21.55]}, "agreement": "The functionals agree on the sign at 300 °C, where they differ by up to 2.23 eV, or 10% of its mean size."}, "Al(N(CH3)2)3": {"reaction": "4 Ni2Al3(s) + [Al(N(CH3)2)3]2(g) → 8 NiAl(s) + 6 AlN(s) + 3 C(s) + 9 CH4(g)", "electronic energy, and free energy at 200, 300 and 400 °C with each gas at 1 bar, in eV": {"rev-vdW-DF2": [-16.7, -22.25, -23.23, -24.19], "r²SCAN+rVV10": [-18.12, -23.66, -24.64, -25.6], "optB88-vdW": [-17.19, -22.74, -23.72, -24.68], "RPBE": [-16.14, -21.69, -22.67, -23.63]}, "agreement": "The functionals agree on the sign at 300 °C, where they differ by up to 1.97 eV, or 8% of its mean size."}, "H2": "none"}, "decomposition_in_the_gas": {"method": "Single points in Gaussian bases in our DFT code, on PBE0-D3(BJ) structures, for the single steps that a search with the learned potential OrbMol-v2 found likeliest. Saddles have transition-state theory's rates, and bonds that break without one a ceiling, from rejoining at every collision. The rates are for 10 Pa of the vapour in 100 Pa of N2, and are forward ones alone, so less is lost where the products rejoin. Surfaces, chains and routes of several steps aren't counted, and can be far faster. Against 5 measured rates of silanes' and aluminium alkyls' eliminations at high pressure, the rates were off by a mean factor of 18.1 in ωB97M-V, 19.8 in PBE0-D3(BJ) and 86.0 in r²SCAN-D4. As free-energy barriers, in ωB97M-V, 8 differences between them of over 0.2 eV (0.68 on average) were 29% off, and 100% had the right sign. So ωB97M-V missed our pass mark (tenfold, with differences under 50% off and 85% right in sign). No transition metal's rate was checked, nor the slowing at low pressure. These rates aren't in the simulation.", "Ni(iPr-dad)2": {"fastest_at_400_°C": "Ni(iPr-dad)2 → Ni(iPr-dad) + iPr-dad", "doubts": ["Some of these results are doubtful; see the notes after them."], "log10 of a ceiling on the calculated channels' forward rate per second at 200, 300 and 400 °C": {"ωB97M-V": [-4.8, -0.2, 3.0], "PBE0-D3(BJ)": [-4.6, -0.4, 2.6], "r²SCAN-D4": [-3.1, 0.8, 3.5], "ωB97M(2)": [-3.0, 1.3, 4.3]}, "notes_on_the_results": {"doubts": ["The fastest channel, Ni(iPr-dad)2 → Ni(iPr-dad) + iPr-dad, needs a change of spin, so its real rate may be lower by many powers of ten."]}}, "Al(N(CH3)2)3": {"fastest_at_400_°C": "Al(N(CH3)2)3 → AlH(N(CH3)2)2 + CH3NCH2", "doubts": ["These are the rates of the route through single Al(N(CH3)2)3 alone, and neither the vapour's rate nor a ceiling on it: at 300 °C it's mostly oligomers, which may decompose far faster by themselves.", "Some of these results are doubtful; see the notes after them."], "log10 of the calculated channels' forward rate per second at 200, 300 and 400 °C": {"ωB97M-V": [-10.5, -5.0, -1.2], "PBE0-D3(BJ)": [-9.6, -4.3, -0.5], "r²SCAN-D4": [-8.3, -3.2, 0.4], "ωB97M(2)": [-10.5, -5.0, -1.2], "CCSD(T)": [-10.8, -5.3, -1.4]}, "notes_on_the_results": {"doubts": ["The splitting of Al2(N(CH3)2)6 isn't counted as decomposition. In ωB97M-V, under 0.1% of the formula units in 10 Pa are single Al(N(CH3)2)3 at 100 °C, and 16.8% at 400 °C. The total lacks their reactions with each other, and the oligomers' own channels."]}}, "H2": {"fastest_at_400_°C": "H2 → 2 H", "log10 of a ceiling on the calculated channels' forward rate per second at 200, 300 and 400 °C": {"ωB97M-V": [-39.8, -31.6, -25.8], "PBE0-D3(BJ)": [-38.0, -30.1, -24.5], "r²SCAN-D4": [-39.4, -31.3, -25.6], "ωB97M(2)": [-39.8, -31.6, -25.8], "CCSD(T)": [-40.2, -31.9, -26.1]}}}}, "simulated_growth": {"about": "Simulated every 25 °C. Growth is the metal's atoms a nm² in the last cycle, and counts from 0.15. It's unlimited, as in chemical vapour deposition, if it's over 30 or if a dose of the precursor by itself still deposits over a quarter as much after 200 to 1,900 s of it, on the shared steps, which lack any traps or routes that this cycle's add. That deposit may then still be changing, by tenfold or more. What one reactant deposits otherwise is named at about that share, and etching is a net loss of the metal. Such rates assume an endless supply of gas. Self-limited growth needn't be saturated, since the cycle may clear the residues that stop a reactant by itself. A window is where growth is self-limited, the metal's share of the deposit is within 9 at.% of the film's, the precursor doesn't go on depositing with its residues, and no foreign solid is named. One is named only if it's favoured at the end of every dose (in unlimited growth, of the precursor's), among the elements and the incomplete set of compounds, nearly all binary, that were calculated. The face also has to hold over one atom a nm² of each of its foreign elements, even if only in whole ligands, so a solid may be favoured within a window too. Of several, the one that gains most for each of its atoms is named, though another may be more stable. All four functionals put every checked deposition from a halide, a carbonyl or RuO4 too far uphill, by about half of its enthalpy's mean size, so a lack of growth, or etching, may be false even where they agree.", "doubt": "As the precursor lands, a ligand already lets go of much of its hold on the metal, so its binding includes that, and its first barriers aren't those of the whole molecule. Whether a search finds such a form is partly chance, and can make similar precursors' binding differ by over 2 eV. The precursor's carbon has no sink in the model's main runs, so any that stays shuts the face, and limits the growth by assumption. A lack of deposition by the precursor alone, or a window's upper end, is therefore no sign that it's stable. In the other limit, if its carbon can also become graphite with no barrier, which may be too easy, the precursor alone still stops up to 650 °C in rev-vdW-DF2. Other residues, or fragments that don't reach bare C, can still shut the face, so that is no sign of stability either.", "rev-vdW-DF2": {"outcomes": {"50 to 175 °C": "no growth of Ni2Al3, with solid AlN favoured", "200 °C": "no growth of Ni2Al3, with solid C favoured", "225 to 275 °C": "no growth of Ni2Al3, with solid AlN favoured", "300 to 325 °C": "no growth of Ni2Al3, with solid C favoured", "350 to 375 °C": "the cycles deposit an excess of the co-reactant's metal, with solid C favoured", "400 to 475 °C": "the cycles deposit an excess of the co-reactant's metal, with solid C favoured; the co-reactant by itself, from the clean face, goes on depositing its own metal", "500 °C": "the cycles deposit an excess of the co-reactant's metal, with solid AlN favoured; the co-reactant by itself, from the clean face, goes on depositing its own metal", "525 to 550 °C": "the cycles deposit an excess of the co-reactant's metal, with solid AlN favoured", "575 °C": "no growth of Ni2Al3, with solid AlN favoured", "600 °C": "the cycles deposit an excess of the co-reactant's metal, with solid AlN favoured", "625 to 650 °C": "the cycles deposit an excess of the co-reactant's metal, with solid AlN favoured; the co-reactant by itself, from the clean face, goes on depositing its own metal"}, "°C": [100, 150, 200, 250, 300, 350, 400], "Ni in a cycle": [0, 0, 0, 0, 0, 0, 0], "Al in a cycle": [0, 0, 0, 0.0061, 0.039, 1.2, 7.2], "Ni from the precursor alone, with no sink for its carbon": [0, 0, 0, 0, 0, 0, 0], "Ni from the precursor alone, if its residues can form solids, and its carbon graphite, with no barrier": [0, 0, 0, 0, 0, 0, 0], "atoms from Al(N(CH3)2)3 alone, in one dose after a long exposure of the clean face": [0, 0, 0, 0, 0, 0.017, 0.57], "still_changing_in_the_last_cycle": "175 to 200, 250 and 525 to 550 °C", "C left in broken ligands by its first dose": [10, 10, 9.5, 8.2, 7.0, 6.7, 6.3], "at_325_°C_where_the_cycles_give_no_growth": {"left_on_each_nm2": {"Al*": 12, "CH*": 4.2, "N*": 3.3, "C*": 0.14}}}, "r²SCAN+rVV10": {"outcomes": {"50 to 175 °C": "no growth of Ni2Al3, with solid AlN favoured", "200 °C": "no growth of Ni2Al3, with solid C favoured", "225 to 325 °C": "no growth of Ni2Al3, with solid AlN favoured", "350 to 375 °C": "no growth of Ni2Al3, with solid C favoured", "400 °C": "the cycles deposit an excess of the co-reactant's metal, with solid C favoured", "425 to 575 °C": "the cycles deposit an excess of the co-reactant's metal, with solid AlN favoured; the co-reactant by itself, from the clean face, goes on depositing its own metal", "600 to 650 °C": "no growth of Ni2Al3, with solid AlN favoured"}, "°C": [100, 150, 200, 250, 300, 350, 400], "Ni in a cycle": [0, 0, 0, 0, 0, 0, 0], "Al in a cycle": [0, 0, 0.005, 0.0074, 0.011, 0.2, 1.4], "Ni from the precursor alone, with no sink for its carbon": [0, 0, 0, 0, 0, 0, 0], "Ni from the precursor alone, if its residues can form solids, and its carbon graphite, with no barrier": [0, 0, 0, 0, 0, 0, 0], "still_changing_in_the_last_cycle": "275 and 600 to 625 °C", "C left in broken ligands by its first dose": [11, 11, 9.7, 9.1, 7.3, 6.6, 6.0], "at_375_°C_where_the_cycles_give_no_growth": {"left_on_each_nm2": {"Al*": 6.4, "CH*": 4.2, "N*": 3.4}}}, "optB88-vdW": {"outcomes": {"50 to 125 °C": "no growth of Ni2Al3, with solid AlN favoured", "150 to 200 °C": "no growth of Ni2Al3, with solid C favoured", "225 to 250 °C": "no growth of Ni2Al3, with solid AlN favoured", "275 to 350 °C": "no growth of Ni2Al3, with solid C favoured", "375 to 425 °C": "the cycles deposit an excess of the co-reactant's metal, with solid C favoured", "450 to 500 °C": "the cycles deposit an excess of the co-reactant's metal, with solid AlN favoured; the co-reactant by itself, from the clean face, goes on depositing its own metal", "525 to 650 °C": "no growth of Ni2Al3, with solid AlN favoured"}, "°C": [100, 150, 200, 250, 300, 350, 400], "Ni in a cycle": [0, 0, 0, 0, 0, 0, 0], "Al in a cycle": [0, 0, 0, 0, 0.0064, 0.5, 4.4], "Ni from the precursor alone, with no sink for its carbon": [0, 0, 0, 0, 0, 0, 0], "Ni from the precursor alone, if its residues can form solids, and its carbon graphite, with no barrier": [0, 0, 0, 0, 0, 0, 0], "still_changing_in_the_last_cycle": "225 and 425 to 525 °C", "C left in broken ligands by its first dose": [11, 11, 10, 9.4, 7.6, 7.0, 6.3], "at_350_°C_where_the_cycles_give_no_growth": {"left_on_each_nm2": {"Al*": 9.1, "CH*": 3.9, "N*": 3.4, "C*": 0.92}}}, "RPBE": {"outcomes": {"50 °C": "no growth of Ni2Al3", "75 to 100 °C": "no growth of Ni2Al3, with solid AlN favoured", "125 to 425 °C": "no growth of Ni2Al3, with solid C favoured", "450 to 475 °C": "the cycles deposit an excess of the co-reactant's metal, with solid C favoured; the co-reactant by itself, from the clean face, goes on depositing its own metal", "500 to 525 °C": "the cycles deposit an excess of the co-reactant's metal, with solid AlN favoured; the co-reactant by itself, from the clean face, goes on depositing its own metal", "550 to 650 °C": "no growth of Ni2Al3, with solid AlN favoured"}, "°C": [100, 150, 200, 250, 300, 350, 400], "Ni in a cycle": [0, 0, 0, 0, 0, 0, 0], "Al in a cycle": [0, 0, 0, 0, 0, 0.0061, 0.18], "Ni from the precursor alone, with no sink for its carbon": [0, 0, 0, 0, 0, 0, 0], "Ni from the precursor alone, if its residues can form solids, and its carbon graphite, with no barrier": [0, 0, 0, 0, 0, 0, 0], "still_changing_in_the_last_cycle": "75, 325 and 475 to 575 °C", "C left in broken ligands by its first dose": [0, 0, 0, 0, 0, 0, 0], "at_400_°C_where_the_cycles_give_no_growth": {"left_on_each_nm2": {"Al*": 11, "CH*": 4.1, "N*": 0.69, "C*": 0.092}, "most_limiting_step": "The face is still slowly filling with N, of which the doses remove less than they bring."}}, "rev-vdW-DF2, if every adsorbate crowds every other": {"50 to 350 °C": "no growth of Ni2Al3, with solid AlN favoured", "375 to 400 °C": "the cycles deposit an excess of the co-reactant's metal, with solid AlN favoured", "425 to 650 °C": "the cycles deposit an excess of the co-reactant's metal, with solid AlN favoured; the co-reactant by itself, from the clean face, goes on depositing its own metal"}}, "one_simulated_cycle": {"about": "Cycle 100 of rev-vdW-DF2's simulation at 400 °C, on each nm². Only the largest amounts are given.", "doses": [{"dose": "Ni(iPr-dad)2", "gases_given_off_less_taken_up": {"H2(g)": 0.049}, "left_after_its_purge": {"Al*": 12, "CH*": 3.9, "N*": 3.1, "C*": 0.33}, "change_in_solids": {}}, {"dose": "Al(N(CH3)2)3", "gases_given_off_less_taken_up": {"CH3NCH2(g)": 120, "AlH(N(CH3)2)2(g)": 96, "[Al(N(CH3)2)3]2(g)": -41, "Al(N(CH3)2)3(g)": -21, "H2(g)": 12, "HCN(g)": 0.57}, "left_after_its_purge": {"Al*": 12, "CH*": 3.7, "N*": 3.1, "C*": 1.1}, "change_in_solids": {"Al(s)": 7.2}}, {"dose": "H2", "gases_given_off_less_taken_up": {"H2(g)": -0.98, "CH3(g)": 0.47, "CH4(g)": 0.058, "C2H2(g)": 0.019}, "left_after_its_purge": {"Al*": 12, "CH*": 4.0, "N*": 3.1, "C*": 0.23}, "change_in_solids": {}}]}, "simulated_window_up_to_400_°C": {"rev-vdW-DF2": "none", "r²SCAN+rVV10": "none", "optB88-vdW": "none", "RPBE": "none", "agreement": "No functional has one.", "rev-vdW-DF2, if every adsorbate crowds every other": "none"}}